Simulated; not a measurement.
{"formula": "SiC", "space_group": "R3m", "property": "point defect", "of": {"defect": "P on Si's site", "site": ["Si", "3a", 0, 0, 0.2668]}, "method": {"name": "r²SCAN supercell at one k-point, searched from several starting structures in PBEsol, corrected for its size, and set against HSE06's band edges", "program": "VASP 6.6.1, with our DFT code for the band edges and the permittivity, and pydefect 0.10.1 for the correction", "known_error": "Twenty donors' levels were 0.15 eV from measured ones on average, but the seven deeper than 0.1 eV were 0.4 off and the worst 1.4; formation energies were 0.5 eV off for Schottky and Frenkel pairs, nearly all in halides, and a like calculation of neutral oxygen vacancies was 0.8 eV off."}, "notes": ["Charges from +1 to −1 were calculated, in a supercell of 120 atoms whose images lie 10.7 Å apart. There, at one mean-value k-point, away from Γ, VASP relaxed ten defect structures with PBEsol, and then, with r²SCAN, the best at each charge that the defect held. A relaxation stops, often at its first step in the second functional, once it is predicted to gain under 4 meV more in the first or 8 meV in the second, and that gain is counted. One that runs out of steps may have up to 50 meV left. The size correction (after Kumagai and Oba) uses a static permittivity of 9.8 to 10.3 by axis. Of three sites it is on the one that is lowest at a charge of +1, by 0.03 and 0.07 eV in PBEsol. Its other charges were started only there, and on another site its levels may differ. Of the five sites that Si has, only three were calculated.", "The remaining notes are on the crystal's structure and ground state.", "The gap in r²SCAN is typically 20 to 30% too narrow, by our tests."], "caution": "Some of these results are doubtful; see the notes after them.", "values": {"host_band_gap_eV": 2.85, "stable_charges": [1, 0], "transition_levels": [{"charges": "+1/0", "above_valence_band_eV": 2.81, "below_conduction_band_eV": 0.05, "kind": "shallow donor"}], "formation_energy_with_fermi_level_at_valence_band_top_eV": {"+1": -1.41, "0": 1.39}, "formation_energy_with_fermi_level_in_mid_gap_eV": 0.01, "growth_for_these_energies": {"favours_the_defect": "most", "chemical_potentials_from_elements_at_0_K_eV": {"P": 0.0, "Si": -0.6}, "in_equilibrium_with": ["elemental C", "elemental P"]}}, "measured": ["Measured on SiC (6H, P63mc): defect level below the conduction band 70 meV, or 0.07 eV (for P, donor, one of two levels).", "Measured on SiC (6H, P63mc): defect level below the conduction band 80 meV (for P, donor, hexagonal site).", "Measured on SiC (4H, P63mc): defect level below the conduction band 93 meV, or 0.093 eV (for P, donor).", "Measured on SiC (6H, P63mc): defect level below the conduction band 130 meV (for P, donor, cubic site).", "Measured on SiC (4H, P63mc): defect level below the conduction band 54 meV (for P, donor, shallower of two levels)."], "structure": {"cell": {"a": 3.078, "c": 37.775}, "sites": [["Si", "3a", 0, 0, 0], ["Si", "3a", 0, 0, 0.1334], ["Si", "3a", 0, 0, 0.2668], ["Si", "3a", 0, 0, 0.5334], ["Si", "3a", 0, 0, 0.7334], ["C", "3a", 0, 0, 0.05], ["C", "3a", 0, 0, 0.1833], ["C", "3a", 0, 0, 0.3167], ["C", "3a", 0, 0, 0.5835], ["C", "3a", 0, 0, 0.7835]], "relaxed_in": "r²SCAN", "starting_structure": "a calculated one from the Materials Project"}, "ground_state": {"method": "r²SCAN", "program": "our DFT code", "energy_above_hull_meV_per_atom": 0, "magnetic_order": "none"}, "notes_on_the_results": {"notes": ["Aligned by the mean electrostatic potential, HSE06's valence-band top lies 0.49 eV below r²SCAN's, and its conduction-band bottom 0.03 eV above r²SCAN's, whose gap is 2.34 eV with the supercell's settings. Unless it is said below, a deep level stays put while those edges move, so its depth changes by that edge's shift.", "The level (+1/0) is shallow: no deeper state of its electron was found by a search that began in PBEsol, and a hydrogen-like model with a calculated band mass of 0.36 free-electron masses binds it by roughly 0.049 eV.", "At a charge of +1, it has 4 C at 1.82 Å, where Si had 4 C at 1.89 Å.", "At a charge of −1 the extra electrons spread widely from each of the search's usual starting structures that settled in PBEsol, whose conduction band lies too low. So four distorted starting structures were relaxed again at a k-point where that band lies 0.66 eV higher. None gave a settled structure with those electrons localised in the gap. A DX centre isn't ruled out.", "With the Fermi level less than 1.41 eV above the valence-band top its energy is below zero, so it would form until it had pushed the Fermi level back.", "Only the nearest neighbours are listed, so longer bonds may be left out. HSE06 often makes so wide a gap too narrow, by a few tenths of an eV or, in the widest, by over 2 eV, so levels may lie further from one edge or both than is given, and one just inside the true gap may be missed. The edges' error also passes into the formation energies of charged states, and of those with a shallow or localised carrier.", "The remaining notes are on the crystal's structure and ground state.", "Another structure of this formula is level with the crystal within the error of its estimate. The estimate rests on a stored DFT result in VASP's r²SCAN, shifted by a fit to the scale of our DFT code's r²SCAN. Only the shift depends on a structure that a learned potential relaxed."]}, "run_times": {"this_property": ["Our DFT code, r²SCAN single point (10 atoms, 121 k-points): 5 s on 4 vCPUs (AMD EPYC).", "Our DFT code, HSE06 single point with band energies (10 atoms, 121 k-points, bands at 2 k-points): 2.6 min on 16 vCPUs (AMD EPYC).", "Our DFT code, r²SCAN single point with band energies (10 atoms, 200 k-points, bands at 4 k-points): 7 s on 4 vCPUs (AMD EPYC).", "Our DFT code, r²SCAN DFPT Γ-point phonons, permittivity and Born charges with their ground state (10 atoms, 121 k-points, 256-point k-mesh for the density and further k-points of its own for the field's response): 18 s on 16 vCPUs (AMD EPYC).", "pydefect, finite-size charge corrections, 9 runs: 2 s each on 4 vCPUs (Intel Xeon), summing to 18 s.", "Its runs, timed or not, include those on the perfect crystal, and any on an element, but not those behind its hull of competing phases."]}}